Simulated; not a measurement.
{"formula": "BaCaSn2O6", "space_group": "Pmn2_1", "property": "surface energy and band edges", "of": {"face": "(0 1 1)", "terminations": ["Ca, with Ba2O4 at 0.12 Å beneath it as cut", "2 O, with Sn4O3 at 0.37 Å beneath it as cut"]}, "method": {"name": "r²SCAN on a slab", "program": "dft"}, "notes": ["The slab's two sides differ, so its energy and stress are their means, and any pair of numbers is in the order of the terminations.", "The slab is bare and stoichiometric. A learned potential (PET-OMat) chose its cut.", "The values leave out spin–orbit coupling.", "The remaining notes are on the crystal's structure and ground state.", "The gap of an oxide of Zn, Cd, In or tetravalent Sn in r²SCAN is often half the real one."], "caution": "Some of these results are doubtful; see the notes after them.", "values": {"mean_surface_energy_J_per_m2": null, "ionisation_energy_eV": null, "electron_affinity_eV": null}, "structure": {"cell": {"a": 8.077, "b": 5.786, "c": 5.717}, "sites": [["Ba", "2a", 0, 0.2429, 0], ["Ca", "2a", 0, 0.702, 0.4816], ["Sn", "4b", 0.2489, 0.7552, 0.998], ["O", "2a", 0, 0.2803, 0.5459], ["O", "2a", 0, 0.7591, 0.9039], ["O", "4b", 0.2039, 0.9614, 0.2895], ["O", "4b", 0.2177, 0.4923, 0.2402]], "relaxed_in": "r²SCAN", "starting_structure": "a calculated one from the Open Quantum Materials Database", "slab": {"atoms": 100, "thickness_A": 20.3, "surface_cell": {"a": 8.08, "b": 8.13, "gamma": 90.0}}}, "ground_state": {"method": "r²SCAN", "program": "dft", "energy_above_hull_meV_per_atom": 46, "magnetic_order": "none"}, "notes_on_the_results": {"notes": ["As cut, the slab has an electric field inside, from a polar cut or from charge that passes between its sides, and it wasn't relaxed. Another termination of this face needn't have one. Such a field tilts a slab's levels, and makes its energy depend on its thickness. So its figures are unreliable, and none is given as a value.", "The cut breaks 12.2 Ba–O (2.66 to 3.13 Å), 7.6 Ca–O (2.44 to 2.94 Å) and 6.1 Sn–O (2.06 to 2.07 Å) bonds per nm², for the two new faces together."], "on_the_method": {"known_error": "None applies, since it gives no value."}}, "run_times": {"this_property": ["The learned potential PET-OMat, first guess at the structure, which DFT may not use (20 atoms): 15 s on 4 vCPUs (AMD EPYC).", "The learned potential PET-OMat, screening and relaxations of candidate slabs, 4 runs (at most 128 atoms): from 2.0 min (1 face) to 9.6 min (12 faces) on 16 vCPUs (AMD EPYC), summing to 17 min.", "r²SCAN relaxation in a fixed cell, 4 runs (cell with vacuum): from 15 s (40 atoms, 9 k-points, 6 steps) to 79 s (60 atoms, 9 k-points, 5 steps) on 16 vCPUs, summing to 2.6 min.", "r²SCAN single point, 6 runs: from 16 s (20 atoms, 60 k-points) to 1.7 min (40 atoms, 6 k-points, cell with vacuum) on 4 vCPUs (Intel Xeon), summing to 4.0 min.", "r²SCAN single point, 12 runs: from 9 s (40 atoms, 9 k-points, cell with vacuum) to 5.5 min (100 atoms, 49 k-points, cell with vacuum) on 16 vCPUs, summing to 16 min.", "r²SCAN single point with band energies, 2 runs (60 atoms, cell with vacuum): 48 s (12 k-points, bands at 22 k-points) and 2.3 min (16 k-points, bands at 38 k-points) on 16 vCPUs.", "r²SCAN single point with band energies, 2 runs (20 atoms, bands at 1 k-point): 21 s (32 k-points) and 23 s (36 k-points) on 4 vCPUs (Intel Xeon).", "HSE06 single point with band energies (20 atoms, 32 k-points, bands at 1 k-point): 47 s on 16 vCPUs (AMD EPYC).", "HSE06 single point, 2 runs (40 atoms, cell with vacuum): 1.9 min (6 k-points) and 3.2 min (9 k-points) on 16 vCPUs (Intel Xeon).", "Together these used 12 vCPU-hours.", "These runs were for 5 cuts of its faces together."]}}